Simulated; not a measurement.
{"formula": "K3FeO4", "space_group": "Pnma", "property": "orbital make-up of the electronic states", "method": {"name": "r²SCAN+U (U = 2.5 eV on Fe), with Löwdin's projections of the states", "program": "our DFT code", "known_error": "In our tests on eleven compounds of Cr to Ni, VASP's U, which acts on other orbitals than our DFT code's, gave the d states 1 to 9 points more of the valence edge, in one made the lowest empty state another band's, and moved the d states' centre up by up to 0.4 eV and the anion's p down by up to 0.6 in the five where those were compared, while another choice of orbitals often changes a share by 10 to 60% of itself."}, "notes": ["Our DFT code projects the states on free atoms' orbitals, made orthogonal by Löwdin's method, and our own script averages over energy, so counts and shares are approximate.", "A shell's centre is the mean energy of the middle 80% of its filled states, over all its element's atoms, and its marks are the means around their 10% and 90% points. Its count includes its share of the bonds, so a formally empty shell has one too.", "What a shell has below the lowest energy that is counted, as in the 2s bands of N, O and F, is left out, so its count can be short.", "Energies are from the valence-band top, and states are counted down to −12 eV, or −17 for K 3p. A shell may have gaps between its marks, so its centre is a mean and needn't be a level. Weight in a distant band can pull a mark far out, and the centre too.", "The U lowers the filled states of the shell that it acts on and raises the empty ones, so these figures depend on its size.", "The shares of the highest filled and the lowest empty state are means over any states that are degenerate with them. Those within 0.3 eV can differ, since a flatter band nearby can outweigh that state.", "The rest of the states lies in shells that aren't named, such as most elements' outer s, or in no orbital, as between the atoms. Most metals' empty p shells aren't projected on, so their neighbours' counts and shares take in part of that weight.", "The remaining notes are on the crystal's structure and ground state.", "In our tests on oxides, the gap in r²SCAN with a U missed measured ones by 0.5 eV on average, and was about as often too wide as too narrow.", "r²SCAN+U can choose the wrong magnetic order, or give one to a crystal that really has none."], "caution": "The crystal's structure or ground state is in some doubt; see the notes after the results.", "structure": {"cell": {"a": 7.643, "b": 9.036, "c": 7.786}, "sites": [["K", "4c", 0.1703, 0.25, 0.0571], ["K", "8d", 0.0355, 0.5354, 0.2807], ["Fe", "4c", 0.2269, 0.25, 0.5079], ["O", "4c", 0.0216, 0.25, 0.4233], ["O", "4c", 0.214, 0.25, 0.7255], ["O", "8d", 0.185, 0.5786, 0.9581]], "relaxed_in": "r²SCAN+U (U = 2.5 eV on Fe)", "starting_structure": "a measured one from the Crystallography Open Database"}, "values": {"filled_shells": {"K 3p": {"electrons_per_atom": 5.9, "centre_eV": -13.02, "lower_mark_eV": -13.6, "upper_mark_eV": -12.7}, "Fe 3d": {"electrons_per_atom": 5.7, "centre_eV": -5.32, "lower_mark_eV": -6.8, "upper_mark_eV": -2.0}, "O 2p": {"electrons_per_atom": 5.0, "centre_eV": -2.72, "lower_mark_eV": -4.8, "upper_mark_eV": -1.2}}, "shares_within_0.3_eV_of_the_valence_band_top_percent": {"O 2p": 72, "Fe 3d": 24, "the rest": 4}, "shares_within_0.3_eV_of_the_conduction_band_bottom_percent": {"O 2p": 60, "Fe 3d": 34, "the rest": 5}, "shares_of_the_highest_filled_state_percent": {"O 2p": 75, "Fe 3d": 23, "the rest": 2}, "shares_of_the_lowest_empty_state_percent": {"O 2p": 57, "Fe 3d": 36, "the rest": 7}, "other_spins_edge_below_the_valence_band_top_eV": 1.19, "other_spins_edge_above_the_conduction_band_bottom_eV": 1.22, "top_and_bottom_have_opposite_spins": false}, "ground_state": {"method": "r²SCAN+U", "program": "our DFT code", "energy_above_hull_meV_per_atom": 3, "magnetic_order": "ferromagnetic", "kind_of_order_is_decided_in_this_method": false}, "notes_on_the_results": {"notes": ["The highest energy at which K 3p holds most of the states is −12.58 eV, and the next band begins 5.70 eV above that.", "The remaining notes are on the crystal's structure and ground state.", "The magnetic order is undecided, since the lowest states are too close to rank with confidence.", "The gap depends on the order: in r²SCAN+U and on the same k-points, another state, with opposed spins and no net moment, has a gap that is 0.13 eV wider."]}, "run_times": {"this_property": ["Our DFT code, r²SCAN+U single point with density of states (32 atoms, 4×4×4 k-mesh, 336-point k-mesh for the density of states, spin-polarised): 3.4 min on 16 vCPUs (AMD EPYC)."]}}